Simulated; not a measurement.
{"formula": "Cr2O3", "space_group": "R-3c", "property": "the gap and the moments in HISS, a hybrid with two range separations", "method": {"name": "a middle-range hybrid, starting from the crystal as relaxed in r²SCAN+U (U = 1 eV on Cr)", "program": "dft", "run_in": "HISS", "in_general": "HISS has exact exchange only at middle range (Lucero et al., 2012). Spin–orbit coupling and zero-point motion are left out. Allowing for those, in our tests it usually beat HSE06 in main-group semiconductors above 1.5 eV (tetrahedral ones mostly within 0.3), copper and silver halides, and wide-gap ionic crystals, though there it stays too narrow. Narrower gaps were too wide, and transition-metal oxides' by up to 3 eV. The DFT code gives the levels and the moments, and our own scripts find the band edges among them.", "caveats": ["The authors of HISS fitted its three parameters partly to the band gaps of a small set of solids, and this crystal may have been among them."]}, "notes": ["The DFT code calculated the crystal as relaxed in r²SCAN+U, with no atom moved and in its magnetic order, in HISS, which has exact exchange only at middle range, on PBE: at most 36%, where two electrons are 0.8 Å apart, and none where they meet or are far apart."], "structure": {"cell": {"a": 4.966, "c": 13.635}, "sites": [["Cr", "12c", 0, 0, 0.1525], ["O", "18e", 0.3057, 0, 0.25]], "relaxed_in": "r²SCAN+U (U = 1 eV on Cr)", "starting_structure": "a measured one from the Crystallography Open Database"}, "values": {"band_gap_by_HISS_in_eV": 5.81, "excess_of_the_least_direct_gap_over_the_band_gap_by_HISS_in_eV": 0.02}, "notes_on_the_results": {"notes": ["Band gap (HISS): 5.81 eV, indirect, from a point near k = (0.17, 0.17, 0) to a point near k = (0, 0.37, 0.67). The least direct gap is 5.82 eV, at the zone-boundary point k = (0, 0.5, 1). r²SCAN+U's own gap is 3.03 eV, and its least direct gap is 3.10 eV. Here k is in the reciprocal axes of the conventional cell.", "Moments in HISS: Cr 2.45 (2.40 before) μB, with a net moment of 0.00 μB per formula unit."]}, "run_times": {"this_calculation": ["HISS single point with band energies (10 atoms, 4×4×4 k-mesh, bands at 3 k-points, spin-polarised): 1.7 min on 16 vCPUs (Intel Xeon)."]}}